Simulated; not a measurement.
{"formula": "TiRuIrAl", "space_group": "F-43m", "property": "band gap under pressure", "method": {"name": "r²SCAN, from cells of slightly less and more volume with the shape and atoms relaxed, at 0 K", "program": "dft", "known_error": "In our tests of r²SCAN on nine mostly stiff crystals without moments, the gap's dE/d ln V was on average 1.0 eV from the measured one and its dE/dP 7 meV per GPa, though a soft crystal's error per GPa can be many times that."}, "notes": ["The slopes leave out spin–orbit coupling, which can change them.", "The remaining notes are on the crystal's structure and ground state.", "In an intermetallic compound, boride, carbide or silicide of a transition metal, the gap in r²SCAN can be too wide as well as too narrow."], "structure": {"cell": {"a": 6.061}, "sites": [["Ti", "4a", 0, 0, 0], ["Ru", "4c", 0.25, 0.25, 0.25], ["Ir", "4d", 0.75, 0.75, 0.75], ["Al", "4b", 0.5, 0.5, 0.5]], "relaxed_in": "r²SCAN", "starting_structure": "a calculated one from the Open Quantum Materials Database"}, "values": {"gap_slope_with_pressure_meV_per_GPa": -5.8, "gap_slope_with_log_volume_eV": 1.42, "least_direct_gap_slope_with_log_volume_eV": -1.5, "hydrostatic_bulk_modulus_GPa": 246}, "ground_state": {"method": "r²SCAN", "program": "dft", "energy_above_hull_meV_per_atom": 0, "band_gap_eV": 0.34, "band_gap_with_spin_orbit_eV": 0.31, "magnetic_order": "none"}, "notes_on_the_results": {"notes": ["With 1% less and more volume (steps of 0.01 in ln V), and the shape and atoms relaxed, the pressure changes by +2.51 and −2.40 GPa, which is a bulk modulus of 246 GPa.", "The r²SCAN gap changes by −15 meV when squeezed and by +14 meV when stretched, so dE/d ln V is 1.42 eV and dE/dP is −5.8 meV per GPa.", "The least direct gap changes by +15 meV when squeezed and by −15 meV when stretched, so its dE/d ln V is −1.50 eV and its dE/dP is 6.1 meV per GPa."]}, "run_times": {"this_property": ["r²SCAN relaxation in a fixed cell, 3 runs (4 atoms, 9×9×9 k-mesh, 1 step): 6 to 7 s each on 4 vCPUs (AMD EPYC), summing to 19 s.", "r²SCAN single point with band energies, 3 runs (4 atoms, bands at 33 k-points): from 4 s to 5 s (both of those: 432 k-points) on 4 vCPUs (AMD EPYC), summing to 13 s.", "Together these used 2.1 vCPU-minutes."]}}